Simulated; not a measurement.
{"formula": "CsMnHP3O10", "space_group": "C2", "property": "band gap and magnetic moments under pressure", "method": {"name": "r²SCAN+U (U = 1.7 eV on Mn), from cells of slightly less and more volume with the shape and atoms relaxed, at 0 K", "program": "dft", "known_error": "In our tests of r²SCAN on nine mostly stiff crystals without moments, the gap's dE/d ln V was on average 1.0 eV from the measured one and its dE/dP 7 meV per GPa, though a soft crystal's error per GPa can be many times that, and those tests say nothing of a magnet's slopes."}, "notes": ["The remaining notes are on the crystal's structure and ground state.", "In our tests on oxides, the gap in r²SCAN with a U missed measured ones by 0.5 eV on average, and was about as often too wide as too narrow.", "r²SCAN+U can choose the wrong magnetic order, or give one to a crystal that really has none."], "caution": "Some of these results are doubtful; see the notes after them.", "values": {"gap_slope_with_pressure_meV_per_GPa": 33.1, "gap_slope_with_log_volume_eV": -1.95, "least_direct_gap_slope_with_log_volume_eV": null, "log_moment_slope_with_log_volume": 0.14, "hydrostatic_bulk_modulus_GPa": 58.9}, "structure": {"cell": {"a": 8.998, "b": 8.678, "c": 6.55, "beta": 113.43}, "sites": [["Cs", "2a", 0, 0, 0], ["Mn", "2b", 0, 0.6671, 0.5], ["H", "2b", 0, 0.2516, 0.5], ["P", "2a", 0, 0.5675, 0], ["P", "4c", 0.177, 0.3836, 0.3931], ["O", "4c", 0.0532, 0.2563, 0.359], ["O", "4c", 0.0653, 0.6553, 0.8584], ["O", "4c", 0.1414, 0.4526, 0.1493], ["O", "4c", 0.1492, 0.8314, 0.5204], ["O", "4c", 0.1634, 0.5139, 0.5408]], "relaxed_in": "r²SCAN+U (U = 1.7 eV on Mn)", "starting_structure": "a measured one from the Crystallography Open Database"}, "ground_state": {"method": "r²SCAN+U", "program": "dft", "energy_above_hull_meV_per_atom": 0, "band_gap_eV": 1.21, "magnetic_order": "antiferromagnetic"}, "notes_on_the_results": {"notes": ["With 2% less and more volume (steps of 0.02 in ln V), and the shape and atoms relaxed, in the same magnetic order, the pressure changes by +1.23 and −1.13 GPa, which is a bulk modulus of 58.9 GPa. Each 1% of volume changes a by 0.18%, b by 0.37% and c by 0.33%, and the angles too.", "The r²SCAN+U gap changes by +37 meV when squeezed and by −41 meV when stretched, so dE/d ln V is −1.95 eV and dE/dP is 33.1 meV per GPa.", "The least direct gap changes by +51 meV when squeezed and by −59 meV when stretched. Those make no single slope. The squeezed side alone gives a dE/d ln V of −2.53 eV and the stretched side −2.96, and neither counts as a result.", "The integral of the spin density's size, which is 0.26 μB per atom, changes by −0.26% when squeezed and by +0.31% when stretched, so d ln m/d ln V is 0.14.", "Its elastic constants didn't settle whether the structure is mechanically stable, and these results are for it with its symmetry kept."]}, "run_times": {"this_property": ["r²SCAN+U relaxation in a fixed cell, 7 runs (32 atoms, 96 k-points, spin-polarised): from 54 s (5 steps) to 2.4 min (8 steps) on 16 vCPUs, summing to 13 min.", "r²SCAN+U single point with band energies, 3 runs (32 atoms, 96 k-points, bands at 32 k-points, spin-polarised): 45 to 55 s each on 16 vCPUs (AMD EPYC), summing to 2.5 min.", "Together these used 4.1 vCPU-hours."]}}